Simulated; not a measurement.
{"formula": "Mg2CdZnS4", "space_group": "I-42m", "property": "vacancy", "of": {"defect": "S vacancy", "charge": 0}, "method": {"name": "r²SCAN supercell, relaxed in a fixed cell", "program": "dft", "known_error": "In 25 pure metals the vacancy's energy was 0.3 eV from the measured one on average and up to 1.1 eV off, and five vacancies other than O's in compounds with a gap were 0.2 to 1.1 eV too low; no alloy or metallic compound was checked, and of magnetic compounds only two oxides, whose O vacancies were 0.3 and 0.9 eV too high."}, "notes": ["It is in a supercell of 64 atoms that repeats every 11.3 Å.", "In the compound the chemical potential of S is at most its element's, and wherever it is lower, the vacancy costs less by as much.", "Only the neutral defect was calculated, though in a crystal with a gap a charged one may cost less.", "The remaining notes are on the crystal's structure and ground state.", "The gap in r²SCAN is typically 20 to 30% too narrow, by our tests."], "values": {"formation_energy_with_its_atom_put_in_its_element_eV": 3.86, "the_same_with_no_atom_moved_eV": 4.53, "element_as": "orthorhombic S₈ (space group Fddd)", "change_of_net_moment_muB": 0.0}, "structure": {"cell": {"a": 5.669, "c": 11.184}, "sites": [["Mg", "4d", 0, 0.5, 0.25], ["Cd", "2a", 0, 0, 0], ["Zn", "2b", 0, 0, 0.5], ["S", "8i", 0.2348, 0.2348, 0.3748]], "relaxed_in": "r²SCAN", "starting_structure": "a calculated one from the Alexandria database"}, "ground_state": {"method": "r²SCAN", "program": "dft", "energy_above_hull_meV_per_atom": 22, "magnetic_order": "none"}, "notes_on_the_results": {"notes": ["Relaxing moves the nearest atoms: 1 Zn by 0.37 Å outwards; 2 Mg by 0.16 Å inwards; 1 Cd by 0.84 Å inwards. The distances that shorten by 0.4 Å or more, to under 3.6 Å, are 2 Cd–Mg from 3.98 to 3.13 Å.", "The crystal's gap in r²SCAN is 2.91 eV, and the vacancy leaves 2.0 electrons in it, about 0.7 eV above the valence band.", "A learned potential (PET-OMat) gave DFT its first guess, and found no other low minimum by pushing the atoms around this vacancy. From the undistorted crystal, DFT reached the same energy."]}, "run_times": {"this_property": ["The learned potential PET-OMat, relaxations of a supercell with a vacancy (63 atoms, 1 defect position): 40 s on 16 vCPUs (AMD EPYC).", "r²SCAN relaxation in a fixed cell, 3 runs (9 k-points): from 27 s (64 atoms, 4 steps) to 64 s (63 atoms, 13 steps) on 16 vCPUs (AMD EPYC), summing to 2.4 min.", "r²SCAN single point, 6 runs (63 atoms): from 20 s (9 k-points) to 45 s (9 k-points, spin-polarised) on 16 vCPUs (AMD EPYC), summing to 3.2 min.", "r²SCAN single point, 2 runs (8 atoms): 6 s (72 k-points) and 8 s (128 k-points) on 4 vCPUs (AMD EPYC).", "Together these used 1.7 vCPU-hours.", "Its runs, timed or not, include those on the perfect crystal, but not any shared ones behind its element's energy."]}}